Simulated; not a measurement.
{"material": "amorphous SiO₂/largely crystalline HfO₂ with an oxide layer of 50% Dy and 50% Zr, at 10.9×10¹⁴ cations/cm²", "family": "thinner and thicker dipole layers between amorphous silica and largely crystalline hafnia", "design": {"dopant": "Dy", "codopant": "Zr", "share": 50, "cations": 12}, "added_cations_1e14_per_cm2": {"Dy": 5.44, "Zr": 5.44}, "method": "Learned potentials made this structure. NEP89 quenched the two films, and PET-MAD relaxed them, and then, with every mass set to 25 u, melted the middle of the stack at 5000 K, held it at 3200 K for 4.5 ps, cooled it to 1400 K in 9 ps and then to 100 K, and relaxed it. r²SCAN in our DFT code at 500 eV (PAW, Γ point, dipole correction) then relaxed it for up to 12 steps, towards 0.12 eV/Å. Atoms tagged 0 stayed where the potentials put them, and those tagged 2 moved as one body. The undoped stacks' and crystalline oxides' values were calculated beforehand in our DFT code, with the same PAW files. A threshold shift is the vacuum step of a blank, which is the same stack with a layer of HfO₂, less this stack's. The learned potential is poor for open 4f shells, so it melted Y in place of Dy, and only the DFT relaxation tells the two apart. There Dy is trivalent, with its 4f electrons held in the core, so their levels are left out of the gap. The blank's layer has as many cations as this one. What HSE06 adds to the blank is taken from a blank with eight. No cell was tested for whether bonds still join the silica to the hafnia.", "check_against_measurements": "At this dose the method failed its check. With La, Al and Y, mean shifts from the blank were 0.37 V off, where predicting no shift gives 0.29, though the three came out in the measured order. From the stack with no layer, which wasn't the check's zero, they were 0.20 V off. The measured values were interpolated or scaled from other doses, and the other elements and quantities are unchecked at this one. Measured with Dy alone, in other stacks: about −0.25 V from a 1 nm cap, of which an unknown share reached the interface (Van Elshocht et al., Journal of Vacuum Science and Technology B 27, 209, 2009). No measured shift was compared for Zr.", "limits": "There is no silicon channel, gate metal or fixed charge, and the layer was put at the interface by hand. The potentials have no explicit long-range electrostatics. PET-MAD's energies favour large dipoles more than r²SCAN's do, so it probably exaggerates differences between layers. The slab's free faces can set its gap. The melt's height is fixed by an assumed volume for each oxide, which the added thickness mostly repeats.", "note": "This is one small glass. Its step scatters from glass to glass by 0.6 to 1.2 V, depending on the layer, so only the mean of many is a prediction. A state's shares are as our DFT code divides it among the atoms, and another division would give other shares.", "caution": "Some of these results are doubtful; see the notes after them.", "zero_of_the_shifts": "The blank only adds HfO₂ to HfO₂, which should shift nothing, yet its vacuum step lies 0.41 ± 0.05 V from that of the stack with no layer, for an unknown cause. So the zero of these shifts is unsure by about that much, and those from the blank were mostly more negative than the measured ones. This layer's mean shift is negative from the blank and positive from the stack with no layer, so the calculation doesn't show which way it moves a threshold.", "threshold_shift_of_all_cells_V": {"mean": -0.297, "standard_error": 0.068, "cells": 128, "mean_from_the_stack_with_no_layer": 0.113}, "r2SCAN": {"vacuum_step_hafnia_less_silica_eV": -2.459, "slab_gap_eV": 3.439, "highest_filled_state_shares": {"O": 0.96, "Si": 0.01, "Hf": 0.0, "Dy": 0.01, "Zr": 0.02}, "lowest_empty_state_shares": {"O": 0.4, "Si": 0.0, "Hf": 0.6, "Dy": 0.0, "Zr": 0.0}, "threshold_shift_V": 0.649, "largest_force_left_eV_per_angstrom": 0.439, "dopants": {"Dy": {"effective_coordination_number": 5.83, "oxygen_bond_angstrom": 2.295, "share_of_its_oxygens_on_Si": 0.53, "share_of_its_oxygens_on_Hf": 0.4}, "Zr": {"effective_coordination_number": 5.21, "oxygen_bond_angstrom": 2.09, "share_of_its_oxygens_on_Si": 0.41, "share_of_its_oxygens_on_Hf": 0.45}}, "Si_O_Si_bridges": 37, "oxygens_on_one_Si": 22, "O_O_bonds": 0}, "structure_from_the_learned_potentials": {"cell_angstrom": [10.5, 10.5, 31.0], "elements": "O Si Si Si O O O Si O O O Si Si O Si O Si Si Si O Si O O Si O O O Si Si O O O O O Si O O Si O O Si O O O O Si O O Si O O O O Si O Si O O O Si Si O O Si O O O O O O O O Hf O O Hf O O O O Hf O O Hf Hf O Hf O O O Hf O Hf O O O O O Hf O Hf O O O Hf O O Hf O O Hf Hf O O Hf O O O O Hf Hf O O O O Hf O Hf O O Hf O O O Hf O O O Hf O Hf O O Hf Dy Dy O Zr O Dy O Zr Zr O O O O O O Zr O O O O O Zr O Dy O Zr Dy O O O Dy O O", "tags": "111000111110010001101110010110011100010110000011001010110000011100100001212122111212211222111112212121112212111121222211221111222212112222221121111111111111111111111111111111111", "positions_angstrom": [[2.467, 8.93, 18.134], [3.445, 4.724, 11.499], [6.431, 7.388, 9.424], [1.159, 3.825, 6.207], [6.919, 7.622, 6.222], [6.469, 1.469, 6.444], [10.128, 4.192, 10.145], [9.212, 3.662, 11.39], [1.264, 9.598, 15.945], [7.642, 0.08, 11.323], [3.728, 9.247, 11.716], [8.874, 3.632, 6.532], [10.361, 4.846, 8.707], [4.463, 3.636, 19.631], [3.841, 4.795, 6.01], [1.033, 4.197, 7.793], [7.846, 0.888, 7.121], [8.226, 1.094, 10.194], [4.428, 9.795, 10.354], [4.77, 3.497, 5.611], [8.222, 6.415, 11.896], [9.805, 1.051, 10.011], [9.738, 6.956, 11.952], [8.081, 8.376, 7.106], [1.217, 0.791, 8.443], [8.281, 4.795, 12.057], [1.856, 8.238, 7.624], [5.686, 5.414, 16.658], [0.444, 0.016, 9.61], [8.982, 2.022, 6.825], [10.392, 9.069, 9.076], [3.115, 3.435, 12.515], [5.452, 8.421, 10.228], [4.43, 0.9, 13.742], [2.26, 1.358, 7.341], [3.602, 4.779, 7.609], [3.718, 9.927, 8.834], [0.174, 8.414, 16.367], [2.317, 4.683, 5.418], [8.053, 2.604, 10.813], [2.474, 10.174, 17.015], [7.567, 8.204, 8.665], [1.594, 2.268, 6.192], [10.159, 4.002, 5.58], [4.715, 6.122, 5.689], [6.066, 3.047, 6.494], [4.773, 5.419, 12.025], [5.032, 0.751, 10.636], [0.318, 7.854, 8.1], [0.245, 6.421, 8.873], [1.18, 10.372, 11.036], [8.157, 9.908, 6.565], [9.628, 0.537, 12.817], [4.162, 3.597, 8.552], [10.313, 3.176, 12.483], [8.018, 0.39, 12.912], [7.372, 3.883, 5.97], [3.384, 2.216, 8.153], [7.768, 0.681, 8.707], [3.17, 9.232, 7.457], [5.41, 7.195, 6.698], [3.917, 3.93, 10.108], [7.235, 6.559, 10.545], [0.606, 10.471, 12.575], [5.585, 6.609, 8.214], [2.811, 0.039, 6.564], [1.568, 1.026, 13.406], [9.612, 7.793, 6.979], [8.996, 4.578, 7.855], [4.389, 8.449, 6.767], [5.712, 3.369, 8.066], [7.725, 9.77, 14.006], [4.214, 10.468, 25.153], [1.83, 0.17, 20.104], [5.686, 10.469, 23.768], [3.242, 10.472, 21.484], [2.922, 8.725, 25.526], [8.206, 6.967, 23.574], [9.456, 8.557, 21.162], [9.561, 5.374, 21.145], [0.566, 1.712, 20.386], [8.21, 3.468, 23.575], [1.658, 6.834, 19.786], [4.214, 3.468, 25.156], [6.798, 5.221, 24.06], [4.371, 5.272, 21.578], [5.837, 5.17, 20.102], [5.681, 6.969, 23.766], [0.115, 1.718, 25.576], [0.115, 8.719, 25.579], [5.672, 8.644, 20.345], [9.984, 9.033, 17.752], [8.409, 3.379, 21.444], [5.19, 1.682, 17.93], [4.914, 4.078, 16.222], [2.961, 10.469, 23.568], [5.362, 8.717, 25.581], [1.824, 8.671, 21.849], [9.466, 3.468, 25.157], [4.635, 10.314, 19.954], [1.548, 5.223, 24.054], [1.838, 1.794, 21.996], [7.121, 1.638, 21.787], [6.964, 6.98, 20.028], [1.551, 1.72, 24.053], [0.43, 6.971, 23.763], [6.716, 6.215, 15.709], [6.801, 1.718, 24.061], [6.628, 5.004, 18.012], [9.635, 1.708, 21.824], [8.346, 6.948, 21.502], [0.617, 5.0, 19.807], [5.686, 3.469, 23.769], [7.065, 5.125, 21.876], [1.55, 8.721, 24.052], [0.435, 10.47, 23.763], [0.113, 5.22, 25.579], [5.36, 5.22, 25.582], [7.251, 9.497, 16.658], [3.221, 3.526, 21.427], [9.464, 6.969, 25.156], [8.212, 10.462, 23.576], [1.802, 5.201, 21.842], [9.358, 3.993, 16.205], [2.194, 1.138, 17.586], [8.417, 10.478, 21.419], [2.959, 3.471, 23.572], [9.469, 10.466, 25.155], [8.172, 5.221, 25.53], [8.175, 1.721, 25.531], [2.873, 6.914, 17.985], [2.919, 5.224, 25.525], [4.309, 1.792, 21.45], [7.084, 3.446, 19.91], [6.8, 8.719, 24.059], [2.954, 6.978, 23.57], [0.434, 3.471, 23.764], [2.922, 1.721, 25.525], [4.211, 6.97, 25.154], [5.363, 1.718, 25.582], [3.039, 6.954, 21.458], [5.468, 8.665, 14.438], [8.172, 8.718, 25.532], [8.363, 10.378, 18.02], [3.398, 3.015, 17.404], [3.032, 9.636, 13.966], [0.832, 5.348, 14.182], [1.17, 6.847, 12.832], [9.705, 0.248, 19.748], [5.217, 2.107, 12.254], [9.716, 3.234, 19.726], [7.411, 7.951, 14.965], [1.437, 3.104, 13.614], [7.293, 7.1, 13.054], [4.535, 6.496, 17.113], [8.256, 1.791, 17.682], [9.935, 5.334, 18.247], [7.024, 8.803, 21.927], [9.493, 7.912, 15.406], [0.586, 4.994, 16.227], [2.134, 5.673, 11.458], [4.337, 8.612, 21.804], [3.78, 10.105, 16.073], [7.169, 10.223, 19.694], [1.143, 7.092, 16.678], [5.62, 1.717, 19.762], [4.322, 7.066, 19.711], [5.856, 0.244, 15.216], [7.059, 1.6, 13.424], [8.459, 3.824, 17.932], [4.985, 7.488, 12.575], [2.082, 4.984, 17.859], [0.928, 8.998, 13.159], [1.719, 3.371, 15.622], [0.666, 8.918, 19.761], [2.959, 7.414, 13.574], [1.799, 3.329, 19.928]]}, "structure_after_r2SCAN": {"cell_angstrom": [10.5, 10.5, 31.0], "elements": "O Si Si Si O O O Si O O O Si Si O Si O Si Si Si O Si O O Si O O O Si Si O O O O O Si O O Si O O Si O O O O Si O O Si O O O O Si O Si O O O Si Si O O Si O O O O O O O O Hf O O Hf O O O O Hf O O Hf Hf O Hf O O O Hf O Hf O O O O O Hf O Hf O O O Hf O O Hf O O Hf Hf O O Hf O O O O Hf Hf O O O O Hf O Hf O O Hf O O O Hf O O O Hf O Hf O O Hf Dy Dy O Zr O Dy O Zr Zr O O O O O O Zr O O O O O Zr O Dy O Zr Dy O O O Dy O O", "tags": "111000111110010001101110010110011100010110000011001010110000011100100001212122111212211222111112212121112212111121222211221111222212112222221121111111111111111111111111111111111", "positions_angstrom": [[2.464, 8.517, 17.722], [3.484, 4.585, 11.488], [6.453, 7.344, 9.39], [1.159, 3.825, 6.207], [6.919, 7.622, 6.222], [6.469, 1.469, 6.444], [10.097, 4.172, 10.136], [9.154, 3.573, 11.328], [1.125, 9.292, 15.689], [7.66, 0.011, 11.333], [3.69, 9.14, 11.636], [8.874, 3.632, 6.532], [10.361, 4.846, 8.707], [4.566, 3.085, 19.103], [3.841, 4.795, 6.01], [1.033, 4.197, 7.793], [7.846, 0.888, 7.121], [8.205, 1.04, 10.198], [4.446, 9.735, 10.325], [4.77, 3.497, 5.611], [8.212, 6.312, 11.767], [9.79, 1.029, 10.044], [9.734, 6.827, 11.785], [8.081, 8.376, 7.106], [1.217, 0.791, 8.443], [8.279, 4.711, 12.06], [1.856, 8.238, 7.624], [5.678, 4.942, 16.146], [0.431, 0.014, 9.588], [8.982, 2.022, 6.825], [10.392, 9.069, 9.076], [3.091, 3.228, 12.37], [5.479, 8.354, 10.231], [4.473, 0.744, 13.652], [2.26, 1.358, 7.341], [3.602, 4.779, 7.609], [3.718, 9.927, 8.834], [0.135, 7.985, 15.986], [2.317, 4.683, 5.418], [7.963, 2.559, 10.762], [2.245, 9.893, 16.807], [7.567, 8.204, 8.665], [1.594, 2.268, 6.192], [10.159, 4.002, 5.58], [4.715, 6.122, 5.689], [6.066, 3.047, 6.494], [4.779, 5.21, 12.169], [5.087, 0.663, 10.65], [0.318, 7.854, 8.1], [0.245, 6.421, 8.873], [1.184, 10.316, 10.991], [8.157, 9.908, 6.565], [9.626, 0.305, 12.879], [4.162, 3.597, 8.552], [10.226, 2.911, 12.34], [8.009, 0.256, 12.939], [7.372, 3.883, 5.97], [3.384, 2.216, 8.153], [7.768, 0.681, 8.707], [3.17, 9.232, 7.457], [5.41, 7.195, 6.698], [4.024, 3.897, 10.103], [7.243, 6.389, 10.413], [0.584, 10.268, 12.508], [5.585, 6.609, 8.214], [2.811, 0.039, 6.564], [1.582, 0.785, 13.336], [9.612, 7.793, 6.979], [8.996, 4.578, 7.855], [4.389, 8.449, 6.767], [5.712, 3.369, 8.066], [7.644, 9.638, 14.025], [4.32, 9.922, 24.604], [1.89, -0.478, 19.759], [5.792, 9.923, 23.219], [3.396, 9.93, 20.97], [3.027, 8.18, 24.976], [8.312, 6.421, 23.025], [9.516, 8.045, 20.736], [9.648, 4.846, 20.623], [0.753, 1.164, 19.691], [8.315, 2.922, 23.026], [1.728, 6.334, 19.31], [4.32, 2.922, 24.607], [6.904, 4.675, 23.511], [4.466, 4.743, 21.032], [5.926, 4.635, 19.564], [5.787, 6.424, 23.217], [0.221, 1.172, 25.027], [0.22, 8.174, 25.03], [5.778, 8.133, 19.778], [9.946, 8.422, 17.417], [8.556, 2.85, 20.894], [5.263, 1.193, 17.376], [4.866, 3.604, 15.76], [3.066, 9.923, 23.019], [5.468, 8.171, 25.032], [1.92, 8.074, 21.375], [9.572, 2.922, 24.608], [4.725, 9.798, 19.379], [1.653, 4.677, 23.505], [1.939, 1.329, 21.414], [7.228, 1.134, 21.277], [7.042, 6.449, 19.474], [1.657, 1.174, 23.504], [0.536, 6.426, 23.214], [6.687, 5.792, 15.227], [6.907, 1.172, 23.512], [6.636, 4.491, 17.481], [9.768, 1.201, 21.217], [8.408, 6.408, 20.962], [0.723, 4.481, 19.276], [5.792, 2.924, 23.22], [7.155, 4.603, 21.339], [1.656, 8.175, 23.503], [0.541, 9.924, 23.214], [0.218, 4.674, 25.03], [5.465, 4.674, 25.033], [7.112, 8.962, 16.538], [3.313, 2.985, 20.884], [9.57, 6.423, 24.607], [8.318, 9.916, 23.027], [1.897, 4.646, 21.292], [9.398, 3.518, 15.726], [1.721, 0.748, 17.574], [8.54, 9.994, 20.916], [3.064, 2.925, 23.023], [9.574, 9.92, 24.606], [8.278, 4.675, 24.981], [8.281, 1.175, 24.982], [2.914, 6.507, 17.5], [3.024, 4.679, 24.976], [4.434, 1.254, 20.906], [7.194, 2.927, 19.381], [6.905, 8.173, 23.51], [3.06, 6.432, 23.021], [0.539, 2.925, 23.215], [3.028, 1.176, 24.976], [4.317, 6.425, 24.605], [5.468, 1.172, 25.033], [3.143, 6.418, 20.922], [5.35, 8.465, 14.346], [8.278, 8.172, 24.983], [8.455, 9.894, 17.597], [3.355, 2.55, 16.968], [3.046, 9.485, 13.806], [0.869, 5.013, 13.888], [1.157, 6.671, 12.67], [9.799, -0.29, 19.236], [5.287, 2.034, 12.25], [9.84, 2.724, 19.137], [7.277, 7.706, 14.793], [1.4, 2.83, 13.371], [7.252, 7.088, 12.83], [4.527, 6.031, 16.588], [8.24, 1.285, 17.171], [9.957, 4.897, 17.777], [7.087, 8.252, 21.384], [9.451, 7.544, 15.012], [0.574, 4.623, 15.873], [2.208, 5.56, 11.323], [4.444, 8.088, 21.243], [3.544, 10.231, 15.92], [7.255, 9.79, 19.249], [1.164, 6.707, 16.229], [5.729, 1.193, 19.231], [4.384, 6.57, 19.167], [5.81, 0.124, 15.2], [7.098, 1.497, 13.448], [8.501, 3.32, 17.415], [4.929, 7.337, 12.45], [2.126, 4.585, 17.442], [0.92, 8.779, 13.002], [1.714, 2.98, 15.378], [0.694, 8.328, 19.369], [2.917, 7.238, 13.456], [1.947, 2.833, 19.337]]}, "notes_on_the_results": {"known_limit": "Where our DFT code holds a lanthanide's 4f shell in the core, it uses pslibrary's PAW files with an added f projector. That projector was set by agreement with VASP, so a repeat in VASP isn't wholly independent. "}, "run_times": ["melt and quench of 2 cells with the learned potential PET-MAD, 64 runs (177 atoms): 2,281 to 5,021 s each on 4 vCPUs (AMD EPYC, Intel Xeon).", "r²SCAN relaxation in our DFT code, 128 runs (177 atoms): 111 to 1,542 s each on 16 vCPUs (AMD EPYC, Intel Xeon).", "HSE06 single point in our DFT code, 4 runs (177 atoms): 526 to 774 s each on 16 vCPUs (AMD EPYC)."]}